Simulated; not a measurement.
{"formula": "C12H12N2O7", "space_group": "P2_12_12", "property": "band gap", "method": {"name": "HSE06, without phonons or spin–orbit coupling, but for the values that name the coupling", "program": "dft", "known_error": ""}, "notes": ["Coordinates of k are in the reciprocal axes of the conventional cell."], "caution": "The crystal's structure or ground state is in some doubt; see the notes after the results.", "values": {"band_gap_eV": 3.92, "gap_type": "indirect", "valence_top_at": "Γ", "conduction_bottom_at": "zone-boundary point k = (0, 0, 0.5)", "least_direct_gap_eV": 4.35, "least_direct_gap_at": "Γ", "band_gap_with_spin_orbit_eV": 3.92}, "structure": {"cell": {"a": 7.37, "b": 23.001, "c": 3.553}, "sites": [["C", "4c", 0.0188, 0.3841, 0.0934], ["C", "4c", 0.0015, 0.676, 0.1971], ["C", "4c", 0.1225, 0.5778, 0.1435], ["C", "4c", 0.1931, 0.1524, 0.6097], ["C", "4c", 0.191, 0.4047, -0.0705], ["C", "4c", 0.1724, 0.6923, 0.3517], ["H", "4c", 0.0613, 0.1624, 0.4928], ["H", "4c", 0.0937, 0.9826, 0.3767], ["H", "4c", 0.1148, 0.5322, 0.0671], ["H", "4c", 0.119, 0.0651, 0.6718], ["H", "4c", 0.1967, 0.7366, 0.4394], ["H", "4c", 0.2576, 0.3253, -0.0013], ["O", "2a", 0, 0, 0.5404], ["O", "4c", 0.1276, 0.2879, 0.1505], ["O", "4c", 0.1826, 0.8648, 0.1052], ["O", "4c", 0.2146, 0.4553, 0.8286], ["N", "4c", 0.219, 0.096, 0.7141]], "relaxed_in": "r²SCAN+rVV10", "starting_structure": "a measured one from the Crystallography Open Database"}, "ground_state": {"method": "r²SCAN+rVV10", "program": "dft", "energy_above_hull_meV_per_atom": 173, "band_gap_eV": 3.1, "magnetic_order": "none"}, "notes_on_the_results": {"notes": ["Spin–orbit coupling doesn't change the gap in r²SCAN on this structure, and so is taken not to change HSE06's.", "The remaining notes are on the crystal's structure and ground state.", "The crystal's relaxation moved far from the starting structure."]}, "run_times": {"this_property": ["HSE06 single point with band energies (66 atoms, 18 k-points, bands at 6 k-points): 86 s on 32 vCPUs (Intel Xeon).", "r²SCAN single point, 2 runs (66 atoms): 8 s (21 k-points) and 23 s (64 k-points) on 16 vCPUs.", "r²SCAN single point with band energies, 3 runs (66 atoms, 21 k-points): from 12 s (bands at 18 k-points) to 41 s (bands at 52 k-points) on 16 vCPUs, summing to 78 s.", "r²SCAN+SOC single point with band energies (66 atoms, 21 k-points, with a search for the band edges over many further k-points): 1.7 min on 16 vCPUs (AMD EPYC).", "Together these used 1.7 vCPU-hours.", "Of these, the runs added for a study of the band edges with spin–orbit coupling (methods run: r²SCAN, r²SCAN+SOC) used 56 vCPU-minutes.", "A calculation may also rest on runs that weren't added for it."]}}